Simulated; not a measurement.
{"formula": "PdCu3", "space_group": "Pm-3m", "property": "relaxed structure and ground state", "method": {"name": "r²SCAN+D3", "program": "dft", "in_general": "The crystal is relaxed with density functional theory in a plane-wave PAW code, using r²SCAN+D3, with spin. That is r²SCAN, a meta-GGA functional, with the D3(BJ) correction for dispersion forces. DFT starts from a learned potential's guess (PET-MAD or PET-OMat) where that lies near the starting structure, and from the starting structure too where the guess goes far. A few collinear magnetic orders are tried wherever a moment survives, and the relaxation keeps the starting symmetry unless such an order lowers it. All this is at 0 K, for perfectly ordered crystals, without zero-point energy, spin–orbit coupling or a Hubbard U. D3 adds an attraction between pairs of atoms, whose strength goes by their elements and their numbers of neighbours. It is used with Becke–Johnson damping and without its three-body term. D4 has one, but its pair terms differ too, since they depend on charges and have other fitted numbers. In the binding between layers, chains or molecules, that difference outweighed the triples in about half of 38 crystals that we compared. For some elements the pairs' strength can change abruptly with the number of neighbours, which put steps of up to 75 meV per atom in the energies of their measured crystals as we scaled the cells. Such steps turned up with Cr, Mn, Fe, Co, Ni, Ge, Mo, Tc, Ru, Pd, In, Sn, W, Re, Tl and Pb, though seldom with some of them."}, "notes": ["The dispersion term of r²SCAN+D3 can change abruptly with an atom's number of neighbours. As we scaled measured crystals' cells, this put steps of up to 2 meV per atom in the energies of some with Pd. We didn't check this crystal or its elements' references for such a step. One could make its cell and energy wrong."], "values": {"volume_Å3_per_atom": 12.12, "density_g_per_cm3": 10.18, "formation_energy_eV_per_atom": -0.095, "band_gap_eV": 0.0, "magnetic_order": "none"}, "structure": {"cell": {"a": 3.646}, "sites": [["Pd", "1a", 0, 0, 0], ["Cu", "3c", 0, 0.5, 0.5]], "relaxed_in": "r²SCAN+D3", "starting_structure": "a measured one from the Crystallography Open Database", "before_relaxation": {"space_group": "Pm-3m", "cell": {"a": 3.69}, "sites": [["Pd", "1a", 0, 0, 0], ["Cu", "3c", 0, 0.5, 0.5]]}}, "measured": ["Measured at an unlisted temperature: a = 3.690 Å (Wyckoff, The Structure of Crystals, second edition, 1931; COD 5910109). Cells that old were often given in kX units, and so may be 0.2% too short. The relaxed volume is 3.5% smaller."], "notes_on_the_results": {"notes": ["Relaxed PdCu₃: space group Pm-3m, 4 atoms in the primitive cell, 12.12 Å³ per atom, 10.18 g/cm³", "Neighbours: Pd has 12 Cu at 2.58 Å [cuboctahedron]. Cu has 4 Pd at 2.58 Å and 8 Cu at 2.58 Å [cuboctahedron]. The shortest Pd–Pd distance is 3.65 Å.", "Formation energy: −0.095 eV per atom, from fcc Pd (space group Fm-3m, ferromagnetic in r²SCAN+D3, unlike the real metal; the moments lower it by about 10 meV per atom) and fcc Cu (space group Fm-3m).", "Magnetism: no moments. No lower state came from starting with parallel spins.", "Band gap (r²SCAN+D3): none, so it is a metal. The density of states at the Fermi level, averaged over about 0.1 eV, is 0.37 per eV per atom."]}, "run_times": {"this_calculation": ["r²SCAN+D3 single point, 4 runs (4 atoms): from 3 s (686 k-points, light settings) to 4 s (686 k-points, spin-polarised, light settings) on 4 vCPUs (AMD EPYC), summing to 15 s.", "r²SCAN+D3 relaxation, 2 runs (4 atoms): 5 s (686 k-points, 5 steps) and 9 s (4,394 k-points, 4 steps) on 4 vCPUs (AMD EPYC).", "r²SCAN+D3 single point with band energies (4 atoms, 11×11×11 k-mesh, bands at 176 k-points): 5 s on 4 vCPUs (AMD EPYC).", "s-dftd3, D3 dispersion energies at several volumes (4 atoms): 1 s on 4 vCPUs (AMD EPYC).", "Together these used 2.3 vCPU-minutes."]}}